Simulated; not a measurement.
{"material": "amorphous SiO₂/largely crystalline HfO₂ with an oxide layer of 75% Gd and 25% Lu", "family": "dipole layers between amorphous silica and largely crystalline hafnia", "design": {"dopant": "Gd", "codopant": "Lu", "share": 25}, "added_cations_1e14_per_cm2": {"Gd": 5.44, "Lu": 1.81}, "method": "Learned potentials made this structure. NEP89 quenched the two films, and PET-MAD relaxed them, and then, with every mass set to 25 u, melted the middle of the stack at 5000 K, held it at 3200 K for 4.5 ps, cooled it to 1400 K in 9 ps and then to 100 K, and relaxed it. r²SCAN in VASP at 420 eV (PAW, Γ point, dipole correction) then relaxed it for up to 12 steps, towards 0.12 eV/Å. Atoms tagged 0 stayed where the potentials put them, and those tagged 2 moved as one body. A threshold shift is the vacuum step of a blank, which is the same stack with a layer of HfO₂, less this stack's. The learned potential is poor for open 4f shells, so it melted Y in place of Gd, and only the DFT relaxation tells the two apart. There Gd is trivalent, with its 4f electrons held in the core, so their levels are left out of the gap. Our DFT code has no PAW file of Eu, Gd or Yb with 4f in the core, so VASP calculated these cells. The undoped ones are our DFT code's.", "check_against_measurements": "This method missed its check: for six elements, differences between mean shifts were 0.32 V off, where 0.25 was allowed and predicting no change gives 0.44. That supports a large change's direction, and not its size. The other quantities are unchecked. Measured with Gd alone, in other stacks: about −0.35 V from a cap of unknown dose, though +0.11 V without the gate's silicon overlayer (Caraveo-Frescas et al., Applied Physics Letters, 2012). No measured shift was compared for Lu.", "limits": "There is no silicon channel, gate metal or fixed charge, and the layer was put at the interface by hand. The potentials have no explicit long-range electrostatics. PET-MAD's energies favour large dipoles more than r²SCAN's do, so it probably exaggerates differences between layers. The slab's free faces can set its gap. The melt's height is fixed by an assumed volume for each oxide, which the added thickness mostly repeats.", "note": "This is one small glass. Its step scatters from glass to glass by 0.6 to 1.2 V, depending on the layer, so only the mean of many is a prediction. A state's shares are of its weight inside VASP's PAW spheres, and another division would give other shares.", "zero_of_the_shifts": "The blank only adds HfO₂ to HfO₂, which should shift nothing, yet its vacuum step lies 0.26 ± 0.05 V from that of the stack with no layer, for an unknown cause. So the zero of these shifts is unsure by about that much, and those from the blank were mostly more negative than the measured ones.", "threshold_shift_of_all_cells_V": {"mean": -0.464, "standard_error": 0.085, "cells": 128, "mean_from_the_stack_with_no_layer": -0.2}, "r2SCAN": {"vacuum_step_hafnia_less_silica_eV": -2.439, "slab_gap_eV": 3.436, "highest_filled_state_shares": {"O": 0.93, "Si": 0.01, "Hf": 0.0, "Gd": 0.06, "Lu": 0.0}, "lowest_empty_state_shares": {"O": 0.14, "Si": 0.0, "Hf": 0.85, "Gd": 0.0, "Lu": 0.0}, "threshold_shift_V": 0.817, "largest_force_left_eV_per_angstrom": 0.507, "dopants": {"Gd": {"effective_coordination_number": 4.57, "oxygen_bond_angstrom": 2.278, "share_of_its_oxygens_on_Si": 0.55, "share_of_its_oxygens_on_Hf": 0.45}, "Lu": {"effective_coordination_number": 5.46, "oxygen_bond_angstrom": 2.18, "share_of_its_oxygens_on_Si": 0.08, "share_of_its_oxygens_on_Hf": 0.83}}, "Si_O_Si_bridges": 41, "oxygens_on_one_Si": 14, "O_O_bonds": 0}, "structure_from_the_learned_potentials": {"cell_angstrom": [10.5, 10.5, 29.0], "elements": "O Si O Si O O O Si Si Si Si O O O O O O O Si O O O O O O O O Si Si O O O Si Si Si Si O O O O O Si O Si Si O O Si O O O Si Si Si O O Si O O O O O O O O O O Si Si O O Si O O O O Hf O Hf O Hf O O O O O O O Hf O O O O Hf O Hf Hf Hf Hf Hf O O O O O O O O Hf Hf O O O O O O O O Hf Hf O O Hf O Hf O O Hf O Hf O Hf O O Hf O Hf O Hf Hf O Hf O O O O O O O Gd O Lu Gd O O Gd Gd Gd O O O Lu O Gd", "tags": "11100011011101111000110011011101001011001111000111100000000100000100000112211211111112122112122122112222121111211122211212222222211211212212112211111111111111111111", "positions_angstrom": [[7.04, 6.711, 12.911], [3.732, 9.531, 14.096], [6.56, 2.76, 9.801], [8.991, 2.382, 6.324], [5.299, 9.043, 7.223], [9.316, 6.219, 5.238], [9.999, 1.136, 17.476], [0.776, 2.154, 14.245], [4.609, 7.704, 7.806], [3.111, 1.611, 12.321], [6.965, 4.001, 10.771], [1.766, 10.069, 10.16], [9.418, 9.768, 7.585], [3.055, 1.691, 10.699], [7.282, 5.32, 9.867], [2.059, 6.568, 10.318], [4.18, 5.215, 9.631], [3.86, 3.095, 8.111], [1.38, 1.75, 6.682], [6.755, 5.609, 5.23], [1.643, 2.13, 12.889], [4.403, 7.738, 9.423], [10.026, 8.776, 5.236], [5.055, 3.831, 5.971], [5.849, 4.533, 11.811], [8.51, 1.094, 10.074], [8.08, 2.36, 7.677], [3.701, 6.601, 10.357], [0.876, 5.342, 10.256], [0.57, 4.861, 11.762], [10.437, 7.407, 7.435], [8.227, 3.618, 11.742], [5.292, 5.45, 5.904], [2.692, 6.386, 6.255], [2.582, 0.764, 9.419], [8.342, 5.941, 8.863], [4.345, 6.646, 11.859], [9.902, 5.68, 9.557], [0.071, 2.704, 6.596], [8.96, 0.892, 5.619], [1.757, 4.187, 9.493], [0.535, 9.443, 11.049], [8.958, 5.218, 15.206], [1.053, 7.915, 13.748], [9.948, 10.167, 6.087], [8.339, 5.241, 7.423], [8.464, 3.611, 5.404], [7.476, 1.6, 8.998], [6.897, 3.022, 15.303], [2.498, 8.503, 14.263], [4.153, 2.591, 13.055], [4.161, 2.634, 6.589], [5.199, 0.071, 7.738], [8.218, 5.172, 5.804], [0.951, 0.298, 6.084], [2.693, 2.35, 5.917], [10.4, 7.28, 5.804], [2.547, 5.174, 7.348], [3.906, 0.121, 8.716], [10.186, 8.665, 9.898], [8.208, 7.57, 8.704], [5.4, 6.366, 7.271], [3.919, 6.022, 5.22], [6.625, 0.3, 8.445], [1.715, 1.569, 8.246], [10.268, 0.024, 11.928], [4.995, 1.237, 6.612], [9.597, 8.398, 8.435], [3.162, 4.442, 8.675], [3.12, 7.67, 7.149], [1.366, 6.71, 5.403], [5.637, 5.912, 12.657], [1.063, 6.305, 13.937], [1.824, 9.748, 23.775], [1.825, 6.25, 23.78], [9.913, 4.539, 17.568], [3.665, 4.91, 19.724], [1.823, 2.747, 23.776], [6.95, 9.23, 17.446], [9.72, 7.738, 17.924], [6.348, 1.08, 19.474], [0.322, 6.462, 20.101], [4.324, 2.814, 15.925], [1.979, 4.249, 18.829], [7.32, 7.571, 16.143], [4.229, 4.5, 21.766], [4.986, 8.586, 17.553], [9.479, 4.505, 21.765], [2.975, 7.998, 23.351], [5.184, 8.864, 13.997], [5.722, 0.53, 17.696], [9.483, 7.997, 21.766], [3.194, 5.129, 16.103], [2.972, 0.998, 23.348], [6.75, 1.0, 21.963], [2.719, 3.33, 16.952], [0.389, 9.748, 22.246], [5.64, 6.249, 22.25], [4.804, 8.048, 19.5], [10.343, 9.932, 16.176], [9.476, 1.004, 21.763], [1.504, 4.5, 21.961], [9.516, 9.752, 23.714], [9.514, 2.752, 23.716], [8.271, 9.947, 16.075], [9.517, 6.249, 23.722], [3.135, 6.758, 19.379], [3.206, 9.347, 19.262], [8.623, 6.217, 16.83], [10.44, 4.546, 19.423], [6.754, 4.501, 21.96], [4.931, 5.456, 14.062], [2.87, 1.555, 17.885], [4.809, 4.369, 18.228], [4.226, 0.999, 21.766], [7.076, 6.249, 23.779], [4.266, 9.75, 23.724], [3.467, 0.088, 12.852], [6.78, 4.39, 19.269], [8.221, 1.0, 23.348], [0.047, 9.645, 19.99], [4.266, 6.247, 23.719], [8.226, 7.999, 23.35], [1.509, 7.999, 21.96], [2.972, 4.497, 23.35], [7.073, 2.751, 23.777], [6.756, 7.998, 21.962], [5.636, 2.751, 22.25], [7.075, 9.748, 23.776], [9.663, 0.978, 19.401], [1.565, 9.381, 17.177], [5.637, 9.748, 22.251], [0.11, 2.671, 20.103], [5.645, 9.802, 20.191], [0.386, 2.75, 22.247], [7.985, 10.372, 19.055], [8.224, 4.5, 23.349], [1.5, 0.999, 21.959], [3.487, 10.281, 17.44], [0.388, 6.25, 22.25], [5.58, 2.873, 20.15], [8.892, 7.632, 19.756], [4.231, 8.005, 21.769], [4.263, 2.749, 23.718], [0.569, 0.724, 14.924], [7.212, 4.848, 17.346], [3.863, 0.005, 15.421], [7.903, 2.57, 19.118], [9.787, 2.793, 13.959], [9.388, 4.99, 13.043], [1.488, 3.201, 15.298], [1.467, 8.204, 19.016], [5.505, 1.565, 14.482], [0.932, 8.296, 12.169], [7.084, 7.891, 18.976], [8.686, 1.375, 12.153], [7.281, 8.727, 14.073], [2.737, 4.906, 14.041], [5.545, 6.03, 20.121], [10.317, 8.501, 14.68], [7.2, 0.373, 13.441], [5.437, 4.603, 16.005], [8.445, 5.652, 19.551], [8.817, 3.075, 16.154]]}, "structure_after_r2SCAN": {"cell_angstrom": [10.5, 10.5, 29.0], "elements": "O Si O Si O O O Si Si Si Si O O O O O O O Si O O O O O O O O Si Si O O O Si Si Si Si O O O O O Si O Si Si O O Si O O O Si Si Si O O Si O O O O O O O O O O Si Si O O Si O O O O Hf O Hf O Hf O O O O O O O Hf O O O O Hf O Hf Hf Hf Hf Hf O O O O O O O O Hf Hf O O O O O O O O Hf Hf O O Hf O Hf O O Hf O Hf O Hf O O Hf O Hf O Hf Hf O Hf O O O O O O O Gd O Lu Gd O O Gd Gd Gd O O O Lu O Gd", "tags": "11100011011101111000110011011101001011001111000111100000000100000100000112211211111112122112122122112222121111211122211212222222211211212212112211111111111111111111", "positions_angstrom": [[6.968, 6.828, 12.654], [3.61, 9.683, 13.985], [6.538, 2.724, 9.788], [8.991, 2.382, 6.324], [5.299, 9.043, 7.223], [9.316, 6.219, 5.238], [9.884, 1.383, 17.22], [0.661, 2.285, 14.054], [4.609, 7.704, 7.806], [2.955, 1.728, 12.199], [6.912, 4.021, 10.685], [1.724, 10.138, 10.174], [9.418, 9.768, 7.585], [3.046, 1.785, 10.592], [7.209, 5.335, 9.783], [2.012, 6.617, 10.201], [4.158, 5.252, 9.616], [3.86, 3.095, 8.111], [1.38, 1.75, 6.682], [6.755, 5.609, 5.23], [1.427, 2.126, 12.65], [4.408, 7.774, 9.419], [10.026, 8.776, 5.236], [5.055, 3.831, 5.971], [5.779, 4.56, 11.705], [8.583, 1.116, 9.987], [8.08, 2.36, 7.677], [3.642, 6.648, 10.294], [0.896, 5.35, 10.232], [0.728, 4.913, 11.777], [10.437, 7.407, 7.435], [8.194, 3.708, 11.634], [5.292, 5.45, 5.904], [2.692, 6.386, 6.255], [2.58, 0.779, 9.391], [8.342, 5.941, 8.863], [4.215, 6.655, 11.821], [9.858, 5.66, 9.65], [0.071, 2.704, 6.596], [8.96, 0.892, 5.619], [1.749, 4.183, 9.478], [0.497, 9.467, 11.024], [8.785, 5.456, 14.948], [0.972, 8.015, 13.698], [9.948, 10.167, 6.087], [8.339, 5.241, 7.423], [8.464, 3.611, 5.404], [7.48, 1.593, 8.972], [6.774, 3.194, 15.063], [2.425, 8.607, 14.182], [3.895, 2.788, 12.967], [4.161, 2.634, 6.589], [5.199, 0.071, 7.738], [8.218, 5.172, 5.804], [0.951, 0.298, 6.084], [2.693, 2.35, 5.917], [10.4, 7.28, 5.804], [2.547, 5.174, 7.348], [3.906, 0.121, 8.716], [10.19, 8.648, 9.885], [8.208, 7.57, 8.704], [5.4, 6.366, 7.271], [3.919, 6.022, 5.22], [6.625, 0.3, 8.445], [1.715, 1.569, 8.246], [10.155, -0.049, 11.944], [4.995, 1.237, 6.612], [9.597, 8.398, 8.435], [3.162, 4.442, 8.675], [3.12, 7.67, 7.149], [1.366, 6.71, 5.403], [5.598, 5.968, 12.513], [0.924, 6.42, 13.912], [1.667, 10.067, 23.424], [1.668, 6.569, 23.428], [9.836, 4.852, 17.276], [3.559, 5.226, 19.382], [1.665, 3.066, 23.424], [6.793, 9.499, 17.139], [9.568, 8.12, 17.589], [6.236, 1.369, 19.14], [0.192, 6.792, 19.773], [4.258, 2.934, 15.834], [1.87, 4.549, 18.539], [7.207, 7.828, 15.899], [4.072, 4.819, 21.414], [4.821, 8.893, 17.286], [9.321, 4.824, 21.413], [2.818, 8.317, 23.0], [5.093, 9.074, 13.929], [5.614, 0.806, 17.384], [9.325, 8.316, 21.415], [3.138, 5.251, 15.83], [2.814, 1.317, 22.997], [6.592, 1.319, 21.611], [2.605, 3.533, 16.681], [0.232, 10.067, 21.895], [5.482, 6.568, 21.899], [4.679, 8.346, 19.195], [10.178, 10.099, 16.013], [9.318, 1.323, 21.412], [1.347, 4.819, 21.61], [9.358, 10.071, 23.363], [9.356, 3.071, 23.364], [8.128, 10.23, 15.811], [9.36, 6.568, 23.37], [3.016, 7.055, 19.035], [3.071, 9.625, 19.05], [8.515, 6.476, 16.543], [10.377, 4.87, 19.103], [6.596, 4.82, 21.608], [4.944, 5.555, 13.928], [2.688, 1.813, 17.727], [4.767, 4.683, 17.97], [4.068, 1.318, 21.414], [6.919, 6.568, 23.427], [4.109, 10.07, 23.372], [3.366, 0.218, 12.724], [6.684, 4.692, 18.984], [8.063, 1.319, 22.996], [-0.102, 9.942, 19.695], [4.109, 6.566, 23.368], [8.068, 8.318, 22.998], [1.352, 8.318, 21.608], [2.814, 4.816, 22.998], [6.916, 3.07, 23.425], [6.599, 8.317, 21.61], [5.478, 3.07, 21.898], [6.918, 10.067, 23.425], [9.519, 1.286, 19.114], [1.442, 9.648, 16.981], [5.48, 10.067, 21.899], [-0.041, 2.997, 19.783], [5.508, 10.12, 19.863], [0.229, 3.069, 21.895], [7.86, 10.663, 18.759], [8.066, 4.819, 22.998], [1.343, 1.318, 21.608], [3.307, 10.564, 17.248], [0.231, 6.57, 21.898], [5.491, 3.164, 19.837], [8.76, 7.99, 19.408], [4.074, 8.324, 21.417], [4.106, 3.068, 23.367], [0.4, 0.874, 14.753], [7.131, 5.089, 17.054], [3.65, 0.219, 15.254], [7.793, 2.862, 18.778], [9.701, 2.998, 13.826], [9.338, 5.205, 12.835], [1.469, 3.317, 15.025], [1.362, 8.506, 18.786], [5.365, 1.694, 14.311], [0.932, 8.301, 12.1], [6.935, 8.209, 18.689], [8.674, 1.452, 12.065], [7.209, 8.909, 13.781], [2.68, 5.063, 13.698], [5.421, 6.35, 19.813], [10.223, 8.652, 14.573], [7.048, 0.539, 13.19], [5.341, 4.72, 15.8], [8.329, 6.005, 19.178], [8.678, 3.267, 15.982]]}, "run_times": ["melt and quench of 2 cells with the learned potential PET-MAD, 64 runs (164 atoms): 1,991 to 5,593 s each on 4 vCPUs (AMD EPYC, Intel Xeon).", "r²SCAN relaxation in VASP, 128 runs (164 atoms): 2,190 to 6,919 s each on 16 vCPUs (AMD EPYC, Intel Xeon).", "a step, with no result as it stopped with an error, 8 runs: 3,705 to 4,633 s each on 16 vCPUs (AMD EPYC, Intel Xeon)."]}